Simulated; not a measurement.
{"material": "Bi(0001) on PbF₂(111) (fluorite structure)", "family": "metal films on oxides and halides", "design": {"metal": "Bi(0001)", "substrate": "PbF2(111)"}, "interface": "Bi(0001) on PbF₂(111) (fluorite structure)", "metal_structure": "α-arsenic", "model": "A clean film on a clean face, at 0 K. It is strained to a common cell with at least six of its atoms to a layer, and never to a smaller one or a multiple of that, even where the two lattices match, so it usually meets the face at many different sites. The work of adhesion is the work to part them, or twice the metal's surface energy if that is less. The contact angle follows from it by the Young–Dupré equation.", "method": "r²SCAN+rVV10 with PAW at 450 eV, in the DFT code. The learned potential PET-MAD searched for the face's reconstruction and the film's placing, and DFT relaxed the lowest that it found, with the ceramic's lower half held and the film's outer layers rigid. There is no dipole correction. Each material's crystal and surface energy, and an insulator's band edges, were calculated once beforehand, and aren't among this design's timed runs.", "check_against_measurements": {"summary": "The work of adhesion was compared with published wetting, mostly read at second hand (Harding 1970, Ogino 1973, Li 1992, Gladkikh 2015, and others). Nearly all is of liquid drops, whose works were divided by 0.78, the median ratio of the liquids' measured tensions to the calculated surface energies. On 46 pairs, changes were 0.73 J/m² off, against 0.84 for predicting none, but changes of substrate alone were no better than predicting none, and Fe, Co and Ni on silica came out about 1 J/m² too low. So the least change is supported only for a change of metal. A single contact angle, fitted to all pairs, does better, at 0.60. Pairs that reacted in the laboratory were left out, though some are allowed here, such as Ti on MgO. The angle was not scored, and the height and the barrier are unchecked. Three pairs that were found later, on Y₂O₃ and BaTiO₃, were missed by 0.4 to 0.6 J/m², and leave those figures nearly as they are. Only 16 of the listed crystals were compared, so the rest are unchecked, as are films of Sb, Bi and compounds.", "properties": {"work of adhesion": {"bar": "missed, with an error in a change of 0.73 J/m² where at most 0.45 was allowed, and 73% of signs right where 80% were needed", "least_change_taken_as_resolved": "0.8 J/m²"}}, "failed": {"a work of adhesion's change between two substrates": "an error in a change of 0.68 J/m², against a bar of 0.45 and 0.60 for predicting no change"}}, "known_limit": "The work to part is the strained film's, while the metal's surface energy is the unstrained one. The contact angle, the cap on the work of adhesion and any interface energy therefore mix the two, and may be biased where the strain changes the film's area by over 5%, as it does in this cell. The size of that bias wasn't calculated.", "warnings": ["There is no spin–orbit coupling, which weakens the bonds of metallic bismuth, and lowers the conduction edge of a compound of lead or bismuth."], "work_of_adhesion_J_per_m2": 0.27, "work_to_part_J_per_m2": 0.27, "work_to_part_before_sides_relax_J_per_m2": 0.28, "work_to_part_by_PET_MAD_J_per_m2": 0.11, "given_back_as_sides_relax_J_per_m2": {"film": 0.0, "ceramic": 0.01}, "contact_angle_degrees": 97, "metal_surface_energy_J_per_m2": 0.31, "ceramic_surface_energy_mean_of_both_faces_J_per_m2": 0.38, "first_layer_above_highest_ceramic_atom_angstrom": 2.76, "first_layer_to_nearest_ceramic_atom": {"Bi–F": {"least_angstrom": 3.11, "mean_angstrom": 3.26, "film_atoms": 7, "film_atoms_near_the_least": 7, "near_means_within_angstrom": 0.35}, "Bi–Pb": {"least_angstrom": 3.6, "mean_angstrom": 3.84, "film_atoms": 7, "film_atoms_near_the_least": 5, "near_means_within_angstrom": 0.35}}, "in_the_top_angstrom_of_a_cell_of_the_bare_face": "1 F and 1 Pb", "area_angstrom2": 135.2, "film_principal_strains": [0.0448, 0.0448], "angle_as_laid_between_film_shortest_in_plane_bond_and_face_shortest_repeat_degrees": 19.1, "k_mesh": [3, 3, 1], "electron_barrier_with_HSE06_edges_eV": 2.39, "ceramic_HSE06_gap_on_its_mesh_eV": 5.75, "barrier_range_over_the_middle_atoms_eV": 0.27, "barrier_definition": "The bulk's HSE06 conduction edge, lined up on the electrostatic potential at the slab's middle atoms, less the slab's r²SCAN+rVV10 Fermi level. The range is the span of those atoms' line-ups. That span is between single sites of a thin, relaxed slab, and isn't the mean's error. In 173 test designs the innermost atoms alone moved the mean by at most about 0.25 eV.", "bulk_HSE06_and_r2SCAN_edges_seconds_on_16_CPUs": 18, "crystals": ["PbF₂ is indexed in Fm-3m, with a = 5.891 Å, as DFT relaxed it. It started from the Crystallography Open Database's entry 9014557, which PET-MAD relaxed first.", "Bi is indexed in R-3m, with a = 4.521 Å, c = 12.034 Å, as DFT relaxed it. It started from the Crystallography Open Database's entry 9009658, which PET-MAD relaxed first."], "structure_relaxed_by_PET_MAD": {"cell_angstrom": [[12.496, 0.0, 0.0], [6.248, 10.822, 0.0], [0.0, 0.0, 31.722]], "elements": ["F", "F", "F", "F", "F", "F", "F", "F", "F", "Pb", "Pb", "Pb", "Pb", "Pb", "Pb", "Pb", "Pb", "Pb", "F", "F", "F", "F", "F", "F", "F", "F", "F", "F", "F", "F", "F", "F", "F", "F", "F", "F", "Pb", "Pb", "Pb", "Pb", "Pb", "Pb", "Pb", "Pb", "Pb", "F", "F", "F", "F", "F", "F", "F", "F", "F", "F", "F", "F", "F", "F", "F", "F", "F", "F", "Pb", "Pb", "Pb", "Pb", "Pb", "Pb", "Pb", "Pb", "Pb", "F", "F", "F", "F", "F", "F", "F", "F", "F", "Bi", "Bi", "Bi", "Bi", "Bi", "Bi", "Bi", "Bi", "Bi", "Bi", "Bi", "Bi", "Bi", "Bi", "Bi", "Bi", "Bi", "Bi", "Bi", "Bi", "Bi", "Bi", "Bi", "Bi", "Bi", "Bi", "Bi", "Bi", "Bi", "Bi", "Bi", "Bi", "Bi", "Bi", "Bi", "Bi", "Bi", "Bi", "Bi", "Bi", "Bi", "Bi"], "positions_angstrom": [[4.164, 2.404, 5.5], [6.246, 6.011, 5.5], [8.329, 9.618, 5.5], [8.329, 2.404, 5.5], [10.412, 6.011, 5.5], [12.494, 9.618, 5.5], [12.494, 2.404, 5.5], [14.577, 6.011, 5.5], [16.66, 9.618, 5.5], [2.078, 1.2, 6.155], [4.161, 4.807, 6.155], [6.244, 8.414, 6.155], [6.244, 1.2, 6.155], [8.326, 4.807, 6.155], [10.409, 8.414, 6.155], [10.409, 1.2, 6.155], [12.492, 4.807, 6.155], [14.574, 8.414, 6.155], [18.743, 10.821, 7.05], [14.578, 3.606, 7.05], [16.66, 7.213, 7.05], [10.412, 10.821, 7.05], [6.247, 3.606, 7.05], [8.33, 7.213, 7.05], [14.578, 10.821, 7.05], [10.412, 3.606, 7.05], [12.495, 7.213, 7.05], [2.081, 1.201, 8.611], [4.163, 4.808, 8.611], [6.246, 8.416, 8.611], [6.246, 1.201, 8.611], [8.329, 4.808, 8.611], [10.411, 8.416, 8.611], [10.411, 1.201, 8.611], [12.494, 4.808, 8.611], [14.577, 8.416, 8.611], [0.0, 0.0, 9.525], [2.083, 3.607, 9.525], [4.165, 7.215, 9.525], [4.165, 0.0, 9.525], [6.248, 3.607, 9.525], [8.331, 7.215, 9.525], [8.331, 0.0, 9.525], [10.413, 3.607, 9.525], [12.496, 7.215, 9.525], [4.166, 2.406, 10.428], [6.245, 6.018, 10.449], [8.332, 9.619, 10.433], [8.328, 2.399, 10.45], [10.419, 6.012, 10.449], [12.502, 9.614, 10.454], [12.495, 2.403, 10.432], [14.582, 6.018, 10.455], [16.656, 9.618, 10.457], [18.749, 10.809, 12.058], [14.565, 3.61, 12.058], [16.662, 7.213, 12.054], [10.423, 10.828, 12.058], [6.242, 3.622, 12.052], [8.343, 7.212, 12.052], [14.577, 10.829, 12.054], [10.406, 3.599, 12.052], [12.491, 7.21, 12.055], [4.162, 2.395, 12.951], [6.235, 6.011, 12.928], [8.32, 9.622, 12.948], [8.33, 2.387, 12.928], [10.42, 6.018, 12.927], [12.492, 9.614, 12.942], [12.499, 2.404, 12.949], [14.58, 6.011, 12.942], [16.655, 9.616, 12.942], [2.083, 1.199, 13.709], [4.169, 4.837, 13.727], [6.262, 8.424, 13.726], [6.239, 1.214, 13.725], [8.328, 4.815, 13.719], [10.441, 8.397, 13.732], [10.385, 1.191, 13.724], [12.492, 4.792, 13.732], [14.579, 8.415, 13.7], [12.838, 6.283, 16.628], [17.27, 7.83, 16.631], [18.177, 12.472, 16.635], [21.734, 9.364, 16.633], [22.651, 13.996, 16.635], [26.211, 10.892, 16.632], [20.853, 4.728, 16.66], [19.969, 14.529, 18.126], [18.163, 5.256, 18.139], [19.059, 9.887, 18.128], [22.655, 6.802, 18.137], [23.537, 11.419, 18.129], [14.605, 8.335, 18.146], [27.996, 12.956, 18.143], [11.037, 4.2, 20.598], [15.5, 5.746, 20.598], [16.393, 10.384, 20.598], [19.963, 7.292, 20.598], [20.856, 11.93, 20.598], [24.426, 8.838, 20.598], [25.318, 13.476, 20.598], [12.822, 6.262, 22.21], [17.285, 7.808, 22.21], [18.178, 12.446, 22.21], [21.748, 9.354, 22.21], [22.641, 13.992, 22.21], [26.211, 10.9, 22.21], [20.856, 4.716, 22.21], [19.963, 14.507, 24.609], [18.178, 5.231, 24.609], [19.07, 9.869, 24.609], [22.641, 6.777, 24.609], [23.533, 11.415, 24.609], [14.608, 8.323, 24.609], [27.996, 12.961, 24.609], [11.037, 4.2, 26.222], [15.5, 5.746, 26.222], [16.393, 10.384, 26.222], [19.963, 7.292, 26.222], [20.856, 11.93, 26.222], [24.426, 8.838, 26.222], [25.318, 13.476, 26.222]]}, "structure_relaxed_by_DFT": {"cell_angstrom": [[12.496, 0.0, 0.0], [6.248, 10.822, 0.0], [0.0, 0.0, 31.722]], "elements": ["F", "F", "F", "F", "F", "F", "F", "F", "F", "Pb", "Pb", "Pb", "Pb", "Pb", "Pb", "Pb", "Pb", "Pb", "F", "F", "F", "F", "F", "F", "F", "F", "F", "F", "F", "F", "F", "F", "F", "F", "F", "F", "Pb", "Pb", "Pb", "Pb", "Pb", "Pb", "Pb", "Pb", "Pb", "F", "F", "F", "F", "F", "F", "F", "F", "F", "F", "F", "F", "F", "F", "F", "F", "F", "F", "Pb", "Pb", "Pb", "Pb", "Pb", "Pb", "Pb", "Pb", "Pb", "F", "F", "F", "F", "F", "F", "F", "F", "F", "Bi", "Bi", "Bi", "Bi", "Bi", "Bi", "Bi", "Bi", "Bi", "Bi", "Bi", "Bi", "Bi", "Bi", "Bi", "Bi", "Bi", "Bi", "Bi", "Bi", "Bi", "Bi", "Bi", "Bi", "Bi", "Bi", "Bi", "Bi", "Bi", "Bi", "Bi", "Bi", "Bi", "Bi", "Bi", "Bi", "Bi", "Bi", "Bi", "Bi", "Bi", "Bi"], "positions_angstrom": [[4.164, 2.404, 5.5], [6.246, 6.011, 5.5], [8.329, 9.618, 5.5], [8.329, 2.404, 5.5], [10.412, 6.011, 5.5], [12.494, 9.618, 5.5], [12.494, 2.404, 5.5], [14.577, 6.011, 5.5], [16.66, 9.618, 5.5], [2.078, 1.2, 6.155], [4.161, 4.807, 6.155], [6.244, 8.414, 6.155], [6.244, 1.2, 6.155], [8.326, 4.807, 6.155], [10.409, 8.414, 6.155], [10.409, 1.2, 6.155], [12.492, 4.807, 6.155], [14.574, 8.414, 6.155], [18.743, 10.821, 7.05], [14.578, 3.606, 7.05], [16.66, 7.213, 7.05], [10.412, 10.821, 7.05], [6.247, 3.606, 7.05], [8.33, 7.213, 7.05], [14.578, 10.821, 7.05], [10.412, 3.606, 7.05], [12.495, 7.213, 7.05], [2.081, 1.201, 8.611], [4.163, 4.808, 8.611], [6.246, 8.416, 8.611], [6.246, 1.201, 8.611], [8.329, 4.808, 8.611], [10.411, 8.416, 8.611], [10.411, 1.201, 8.611], [12.494, 4.808, 8.611], [14.577, 8.416, 8.611], [0.0, 0.0, 9.525], [2.083, 3.607, 9.525], [4.165, 7.215, 9.525], [4.165, 0.0, 9.525], [6.248, 3.607, 9.525], [8.331, 7.215, 9.525], [8.331, 0.0, 9.525], [10.413, 3.607, 9.525], [12.496, 7.215, 9.525], [4.16, 2.403, 10.378], [6.242, 6.024, 10.449], [8.329, 9.625, 10.385], [8.32, 2.395, 10.449], [10.423, 6.009, 10.447], [12.506, 9.609, 10.443], [12.496, 2.401, 10.386], [14.583, 6.024, 10.442], [16.646, 9.616, 10.448], [18.75, 10.811, 12.017], [14.566, 3.606, 12.017], [16.659, 7.225, 12.02], [10.425, 10.832, 12.017], [6.204, 3.62, 12.007], [8.36, 7.249, 12.003], [14.569, 10.82, 12.02], [10.424, 3.567, 12.006], [12.507, 7.208, 12.018], [4.156, 2.401, 12.912], [6.227, 6.023, 12.888], [8.332, 9.634, 12.91], [8.331, 2.387, 12.89], [10.43, 6.025, 12.886], [12.504, 9.623, 12.92], [12.508, 2.398, 12.91], [14.578, 6.018, 12.919], [16.659, 9.617, 12.92], [2.085, 1.2, 13.657], [4.163, 4.856, 13.578], [6.297, 8.448, 13.57], [6.205, 1.235, 13.584], [8.326, 4.82, 13.346], [10.462, 8.393, 13.567], [10.368, 1.183, 13.568], [12.488, 4.75, 13.572], [14.581, 8.414, 13.573], [12.848, 6.303, 16.398], [17.247, 7.822, 16.397], [18.185, 12.458, 16.418], [21.728, 9.369, 16.417], [22.641, 13.988, 16.417], [26.225, 10.873, 16.396], [20.859, 4.711, 16.453], [19.962, 14.529, 17.954], [18.155, 5.246, 17.962], [19.053, 9.869, 17.96], [22.659, 6.798, 17.959], [23.543, 11.414, 17.95], [14.608, 8.333, 17.998], [27.999, 12.936, 17.972], [11.038, 4.212, 20.262], [15.501, 5.758, 20.262], [16.394, 10.396, 20.262], [19.964, 7.304, 20.262], [20.857, 11.942, 20.262], [24.427, 8.85, 20.262], [25.32, 13.488, 20.262], [12.824, 6.273, 21.875], [17.287, 7.819, 21.875], [18.179, 12.457, 21.875], [21.75, 9.365, 21.875], [22.642, 14.003, 21.875], [26.212, 10.911, 21.875], [20.857, 4.727, 21.875], [19.964, 14.519, 24.273], [18.179, 5.243, 24.273], [19.072, 9.881, 24.273], [22.642, 6.789, 24.273], [23.535, 11.427, 24.273], [14.609, 8.335, 24.273], [27.998, 12.973, 24.273], [11.038, 4.212, 25.886], [15.501, 5.758, 25.886], [16.394, 10.396, 25.886], [19.964, 7.304, 25.886], [20.857, 11.942, 25.886], [24.427, 8.85, 25.886], [25.32, 13.488, 25.886]]}, "run_times": ["search of a film's placings with PET-MAD (123 atoms): 50 s on 16 vCPUs (Intel Xeon).", "r²SCAN+rVV10 relaxation of a slab, 5 runs (42 to 123 atoms): 48 to 541 s each on 16 vCPUs (AMD EPYC, Intel Xeon).", "r²SCAN+rVV10 levels of a slab (123 atoms): 133 s on 16 vCPUs (AMD EPYC)."]}